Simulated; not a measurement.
{"formula": "Ti3Cu4Al2", "space_group": "P-3m1", "property": "electric field gradients and quadrupole couplings", "method": {"name": "r²SCAN", "program": "dft", "known_error": "In our tests on 74 crystals, none a known magnet or with a U, 83 quadrupole couplings lay typically 10% from the measured ones, but small ones can be far off, and in four salts with nearly degenerate d orbitals Fe's Mössbauer splittings were mostly 1.6 to 3 times too large."}, "notes": ["The gradients are for atoms at rest. Vzz is the tensor's principal value of largest size. A coupling is the size of eQVzz/h, for the isotope's tabulated quadrupole moment Q (Stone, IAEA, INDC(NDS)-0833, 2021). A site's number counts its element's sites in the structure's order.", "The gradients are those of the magnetic state, whose order, uneven filling of the orbitals or slight distortion can give a site a gradient or an asymmetry that the structure's symmetry forbids. Where it makes a site's atoms differ, the largest is given. An NQR line leaves out the hyperfine field of that order, which would split it.", "The remaining notes are on the crystal's structure and ground state.", "r²SCAN can give a metal moments that are too large, or that the real one lacks, and can choose the wrong order."], "caution": "Some of these results are doubtful; see the notes after them.", "structure": {"cell": {"a": 4.263, "c": 7.957}, "sites": [["Ti", "1a", 0, 0, 0], ["Ti", "2d", "1/3", "2/3", 0.4227], ["Cu", "2c", 0, 0, 0.3375], ["Cu", "2d", "1/3", "2/3", 0.0961], ["Al", "2d", "1/3", "2/3", 0.7782]], "relaxed_in": "r²SCAN", "starting_structure": "a calculated one from the Alexandria database"}, "values": {"sites": {"Ti1": {"Vzz_1e21_V_per_m2": 0.74, "asymmetry": 0.0, "isotope": "49Ti", "quadrupole_coupling_size_MHz": 4.44, "highest_NQR_line_MHz": 0.951}, "Ti2": {"Vzz_1e21_V_per_m2": 0.55, "asymmetry": 0.0, "isotope": "49Ti", "quadrupole_coupling_size_MHz": 3.29, "highest_NQR_line_MHz": 0.704}, "Cu1": {"Vzz_1e21_V_per_m2": -1.09, "asymmetry": 0.0, "Vzz_axis": "along c (along its bonds to Cu and Ti)", "isotope": "63Cu", "quadrupole_coupling_size_MHz": 5.8, "highest_NQR_line_MHz": 2.9}, "Cu2": {"Vzz_1e21_V_per_m2": -0.62, "asymmetry": 0.0, "Vzz_axis": "along c (along its bonds to Al and Ti)", "isotope": "63Cu", "quadrupole_coupling_size_MHz": 3.29, "highest_NQR_line_MHz": 1.65}, "Al": {"Vzz_1e21_V_per_m2": -0.84, "asymmetry": 0.0, "isotope": "27Al", "quadrupole_coupling_size_MHz": 2.97, "highest_NQR_line_MHz": 0.89}}}, "ground_state": {"method": "r²SCAN", "program": "dft", "energy_above_hull_meV_per_atom": 27, "magnetic_order": "antiferromagnetic", "kind_of_order_is_decided_in_this_method": false}, "notes_on_the_results": {"notes": ["By Löwdin's projections, Cu1's d orbitals hold 9.67 electrons, and dxy + dx²−y² − (dxz + dyz)/2 − dz² is −0.02, with z along the axis of Vzz; Cu2's d orbitals hold 9.68 electrons, and dxy + dx²−y² − (dxz + dyz)/2 − dz² is −0.01, with z along the axis of Vzz. These counts move charge from anions to cations, so they compare only between sites with like neighbours, and to about 0.03 electron. A positive imbalance makes Vzz more positive, but uneven p orbitals, which aren't counted, often outweigh it.", "At Ti1, Ti2 and Al, a coarser mesh of k-points may change the gradient by up to a quarter, or by 0.04 × 10²¹ V/m² where it is small.", "The remaining notes are on the crystal's structure and ground state.", "The magnetic order is undecided, since the lowest states are too close to rank with confidence."]}, "run_times": {"this_property": ["r²SCAN single point with electric field gradients, 2 runs (18 atoms, spin-polarised): 33 s (450 k-points) and 55 s (900 k-points) on 16 vCPUs (AMD EPYC).", "r²SCAN single point (18 atoms, 450 k-points, spin-polarised): 26 s on 16 vCPUs (AMD EPYC).", "Together these used 30 vCPU-minutes."]}}